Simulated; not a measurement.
{"defect": "a vacancy of P", "place": "6.3 Å into the In₀.₅Ga₀.₅P from interface 1, the (001) interface of GaAs under In₀.₅Ga₀.₅P", "stack": "In₀.₅Ga₀.₅P on GaAs(001)", "series": ["the P vacancy in a stack of In₀.₅Ga₀.₅P on GaAs(001), by its depth at interface 1, the (001) interface of GaAs under In₀.₅Ga₀.₅P"], "model": "The clean cell has 192 atoms and is 11.3 × 11.3 Å in the plane. It repeats 18 Å of GaAs and 16 Å of In₀.₅Ga₀.₅P, with no vacuum. The cell is a coherent (001) superlattice of 18 Å of GaAs and 16 Å of In₀.₅Ga₀.₅P, with GaAs's r²SCAN lattice constant in the plane (a = 5.668 Å). The In₀.₅Ga₀.₅P is compressed by 0.2%. An alloy is ordered, so that each site's four neighbours have their sublattice's mean composition, and its band edges differ somewhat from a random one's. Both interfaces have Ga–P bonds. It was built from the ideal lattices, and r²SCAN relaxed its atoms and its period.", "method": "Plane-wave PAW DFT in our DFT code, with waves that fade out about a cutoff of 510 eV and end at 561, the one k-point (¼, ¼, ¼) and 0.01 eV of Gaussian smearing. The meta-GGA r²SCAN and the screened hybrid HSE06 each relaxed all the atoms, at a fixed lattice. The learned potential PET-MAD, which knows no charge, relaxed 70 starts near this site and proposed 19 forms. Rough neutral single points, and then the relaxed states' orbitals, suggested which charges could be stable with the Fermi level between about -0.4 and 1.5 eV on HSE06's scale below. No charge past ±4 was tried, nor past ±2 in a cell that differs from the clean one only by an O atom or an added H. r²SCAN relaxed the likeliest forms, and some that were built by rule, with the charge +3, +2, +1, 0, −1, −2, −3 or −4. In each charge that it held, it also relaxed any new form among the lowest two that another learned potential found from those forms and 32 or more distortions. That search had two rounds, whose starts and forms are counted together, repeats included. The second had more and other distortions, and handed up to twice as many forms to r²SCAN. HSE06 relaxed the lowest of them and further starts, with the charge +1, 0, −1, −2 or −3. Each charge's lowest state was then solved again, in every functional, with a free spin and a search for lower electronic states. A charge counts only if it stays at the defect. Its periodic images are removed by this study's own solution of Komsa and Pasquarello's model, with a Gaussian charge and a fitted dipole between layers of calculated permittivity, lined up at the far atoms. As a check, HSE06 relaxed each state again in a cell of twice the area, without that search. A layer's band edges are calculated apart, in the same functional on a k-mesh, and lined up by the potential at its inner atoms. They are the bulk material's, and lack a thin layer's confinement, though a monolayer's are those of the lone sheet. A crystal's have r²SCAN's shift from spin–orbit coupling, which nothing else has, and a glass's lie in the tails of its bands. No energy has vibrations or temperature.", "known_errors": "Against 10 measured levels of dangling bonds at Si and SiC under SiO₂, HSE06 was 0.58 eV off on average (28% of the gap). That failed our check, as it did no better between like cases than predicting no change. On Si its +1/0 levels were on average 0.31 eV too low (28%), and its 0/−1 levels 0.13 eV too high (12%). On SiC those of a C adatom over a second-layer C, which may not be the measured centre, were 2.01 eV too high (62%). Against 46 measured levels of main-group defects in bulk crystals, placed in the middle of such stacks' channels, HSE06 gave a value for 43, and was 0.13 eV off on average (7% of the gap). That missed our marks, but beat predicting no change between like cases. Against 24 measured levels of transition metals placed likewise, HSE06 was 0.18 eV off on average (13% of the gap). That passed our check. Against 7 measured valence offsets of heterojunctions, HSE06 was 0.12 eV off on average (23% of their size). That missed our marks, but beat predicting no change between like cases. HSE06's isotropic hyperfine couplings were a median of 22% from 9 measured ones. That missed our marks, but beat predicting no change between like cases. A 4×4 k-mesh moved r²SCAN's formation energies of seven defects by up to 0.03 eV (about 1%) in a stack on Si that is 12 Å wide, and a Si vacancy's by 0.18 eV (about 5%) in one of 11 Å. The search for forms had one round unless the method says two, and it can miss a lower one, above all in a glass. After one round, a harder search put some charge over 0.1 eV lower in r²SCAN in 18 of 70 random defects, by 0.55 eV on average (19% of those formation energies) and up to 1.3. After two, a third round did so in 8 of 50 others, by 0.47 eV on average (23% of those formation energies) and up to 1.0. A state with fewer than two unpaired electrons had our DFT code's light search for lower electronic states, and its standard one lowered none of 180 such states. In 139 defects, VASP's r²SCAN levels on the same structures differed by 0.02 eV on average (0.8% of the first layer's HSE06 gap).", "notes": ["In HSE06 these atoms have left their sites in the clean stack, by up to 1.5 Å: in charge −3, In145. The energies and levels of such a charge include that rearrangement.", "At a level outside the gap of GaAs, one of the two charges would in time give its carrier to those bands. It stays at the defect here, since this thin cell's gap is wider or its own atoms hold it."], "conventions": "Edges, levels and orbitals count from each functional's own valence edge of GaAs, where that layer comes nearest to the defect. A formation energy has the Fermi level there, and exchanges atoms with black P. A solid element has its r²SCAN structure, a dense k-mesh, and no spin unless it's Cr, Mn, Fe, Co or Ni. Atoms keep their numbers in the clean stack. The near atoms' places count from the defect's centre, with z across the layers. Each is at its periodic image nearest that, so a bond may cross the cell's edge. An IAO charge is an atom's charge in our DFT code's intrinsic atomic orbitals. A distortion includes any shift of whole layers against each other, which so small a cell can exaggerate.", "the_site_in_the_clean_stack_in_HSE06": {"atoms": [{"atom": "P137", "bonds_angstrom": ["Ga 2.384", "Ga 2.388", "In 2.525", "In 2.527"], "bond_angles_degrees": [105.5, 109.3, 109.3, 109.4, 109.4, 113.7], "iao_charge": -0.23}], "distances_between_its_neighbours_angstrom": [4.0, 4.0, 4.01, 4.01, 4.01, 4.02]}, "band_edges_eV": {"HSE06": {"GaAs": {"valence": 0.0, "conduction": 1.25}, "In₀.₅Ga₀.₅P": {"valence": -0.36, "conduction": 1.4}}, "HISS": {"GaAs": {"valence": 0.0, "conduction": 1.62}, "In₀.₅Ga₀.₅P": {"valence": -0.39, "conduction": 1.76}}, "TASK": {"GaAs": {"valence": 0.0, "conduction": 1.56}, "In₀.₅Ga₀.₅P": {"valence": -0.33, "conduction": 1.78}}, "r²SCAN": {"GaAs": {"valence": 0.0, "conduction": 0.85}, "In₀.₅Ga₀.₅P": {"valence": -0.31, "conduction": 1.05}}, "G₀W₀ from HSE06, in the bulk crystal, on HSE06's scale, with no like correction to the defect's levels": {"known_error": "G₀W₀'s edges aren't shown to be better than the hybrids'. It has no vertex terms or vibrations, its gap of Si is 1.41 eV, or 26% over the 1.12 measured at room temperature, and a start from r²SCAN made seven crystals' gaps 6 to 15% narrower.", "GaAs": {"valence": -0.58, "conduction": 0.91}, "In₀.₅Ga₀.₅P": {"valence": -0.95, "conduction": 1.04}}}, "lowest held charges as the Fermi level rises through the gap of GaAs": {"HSE06": ["+1", "−1"], "HISS": ["+1", "0", "−1", "−3"], "TASK": ["+1", "0", "−1", "−2", "−3"], "r²SCAN": ["+1", "0", "−1"]}, "charge_transition_levels": [{"charges": "+1/0", "eV": {"HSE06": 0.84, "HISS": 1.06, "TASK": 0.72, "r²SCAN": 0.56}, "against GaAs": {"in the gap": ["HSE06", "HISS", "TASK", "r²SCAN"]}, "in_HSE06": {"both_charges_can_be_the_lowest": false, "mass_weighted_distortion_angstrom_root_u": 5.2, "from the edges of GaAs, eV": {"over_valence": 0.84, "under_conduction": 0.41}, "from the edges of In₀.₅Ga₀.₅P, eV": {"over_valence": 1.19, "under_conduction": 0.57}, "at the fixed atoms of charge +1": {"vertical_level_eV": 1.31, "relaxation_energy_eV": 0.47}, "at the fixed atoms of charge 0": {"vertical_level_eV": 0.44, "relaxation_energy_eV": 0.4}, "eV in a cell of twice the area": 0.92}}, {"charges": "+1/−1", "eV": {"HSE06": 0.83, "HISS": 1.12, "TASK": 0.75, "r²SCAN": 0.58}, "against GaAs": {"in the gap": ["HSE06", "HISS", "TASK", "r²SCAN"]}, "in_HSE06": {"both_charges_can_be_the_lowest": true, "mass_weighted_distortion_angstrom_root_u": 13.4, "note": "The two charges differ in their bonds, so the distortion and any relaxation energy include that rebonding, which may have a barrier.", "from the edges of GaAs, eV": {"over_valence": 0.83, "under_conduction": 0.42}, "from the edges of In₀.₅Ga₀.₅P, eV": {"over_valence": 1.19, "under_conduction": 0.57}, "eV in a cell of twice the area": 0.82}}, {"charges": "0/−1", "eV": {"HSE06": 0.83, "HISS": 1.18, "TASK": 0.78, "r²SCAN": 0.6}, "against GaAs": {"in the gap": ["HSE06", "HISS", "TASK", "r²SCAN"]}, "in_HSE06": {"both_charges_can_be_the_lowest": false, "note": "The two charges differ in their bonds, so the distortion and any relaxation energy include that rebonding, which may have a barrier.", "from the edges of GaAs, eV": {"over_valence": 0.83, "under_conduction": 0.42}, "from the edges of In₀.₅Ga₀.₅P, eV": {"over_valence": 1.19, "under_conduction": 0.57}, "at the fixed atoms of charge 0": {"vertical_level_eV": 1.36, "relaxation_energy_eV": 0.53}, "at the fixed atoms of charge −1": {"vertical_level_eV": 0.19, "relaxation_energy_eV": 0.64}, "eV in a cell of twice the area": 0.72}}, {"charges": "−1/−2", "eV": {"HSE06": 1.35, "HISS": 1.52, "TASK": 1.32, "r²SCAN": 1.03}, "against GaAs": {"over the conduction edge": ["HSE06", "r²SCAN"], "in the gap": ["HISS", "TASK"]}, "in_HSE06": {"both_charges_can_be_the_lowest": false, "note": "The two charges differ in their bonds, so the distortion and any relaxation energy include that rebonding, which may have a barrier.", "from the edges of GaAs, eV": {"over_valence": 1.35, "under_conduction": -0.1}, "from the edges of In₀.₅Ga₀.₅P, eV": {"over_valence": 1.7, "under_conduction": 0.06}, "at the fixed atoms of charge −1": {"vertical_level_eV": 1.67, "relaxation_energy_eV": 0.32}, "at the fixed atoms of charge −2": {"vertical_level_eV": 0.89, "relaxation_energy_eV": 0.46}, "eV in a cell of twice the area": 1.42}}, {"charges": "−1/−3", "eV": {"HSE06": 1.34, "HISS": 1.52, "TASK": 1.33, "r²SCAN": 1.05}, "against GaAs": {"over the conduction edge": ["HSE06", "r²SCAN"], "in the gap": ["HISS", "TASK"]}, "in_HSE06": {"both_charges_can_be_the_lowest": true, "mass_weighted_distortion_angstrom_root_u": 14.8, "note": "The two charges differ in their bonds, so the distortion and any relaxation energy include that rebonding, which may have a barrier.", "from the edges of GaAs, eV": {"over_valence": 1.34, "under_conduction": -0.09}, "from the edges of In₀.₅Ga₀.₅P, eV": {"over_valence": 1.69, "under_conduction": 0.06}, "eV in a cell of twice the area": 1.41}}, {"charges": "−2/−3", "eV": {"HSE06": 1.33, "HISS": 1.52, "TASK": 1.33, "r²SCAN": 1.07}, "against GaAs": {"over the conduction edge": ["HSE06", "r²SCAN"], "in the gap": ["HISS", "TASK"]}, "in_HSE06": {"both_charges_can_be_the_lowest": false, "note": "The two charges differ in their bonds, so the distortion and any relaxation energy include that rebonding, which may have a barrier.", "from the edges of GaAs, eV": {"over_valence": 1.33, "under_conduction": -0.08}, "from the edges of In₀.₅Ga₀.₅P, eV": {"over_valence": 1.69, "under_conduction": 0.07}, "at the fixed atoms of charge −2": {"vertical_level_eV": 1.58, "relaxation_energy_eV": 0.25}, "at the fixed atoms of charge −3": {"vertical_level_eV": 1.08, "relaxation_energy_eV": 0.25}, "eV in a cell of twice the area": 1.4}}], "U = E(q+1) + E(q−1) − 2E(q), in eV, by q": {"0": {"HSE06": -0.01, "HISS": 0.12, "TASK": 0.06, "r²SCAN": 0.04}, "−1": {"HSE06": 0.52, "HISS": 0.34, "TASK": 0.54, "r²SCAN": 0.43}, "−2": {"HSE06": -0.02, "HISS": -0.01, "TASK": 0.02, "r²SCAN": 0.04}}, "charge_states": [{"charge": "+1", "formation_energy_eV": {"HSE06": 2.11, "HISS": 2.29, "r²SCAN": 2.31}, "in_HSE06": {"net_spin_moment_mu_B": 0, "atoms": [{"atom": "Ga133", "bonds_angstrom": {"P121": 2.301, "P125": 2.309, "P141": 2.314}, "bond_angles_degrees": [116.3, 117.8, 119.9], "iao_charge": 0.27, "iao_charge_in_the_clean_stack": 0.15}, {"atom": "Ga149", "bonds_angstrom": {"P154": 2.307, "P157": 2.317, "P142": 2.321}, "bond_angles_degrees": [116.9, 117.3, 118.8], "iao_charge": 0.25, "iao_charge_in_the_clean_stack": 0.16}, {"atom": "In145", "bonds_angstrom": {"P159": 2.573, "P143": 2.582, "P153": 2.619, "In129": 3.051}, "bond_angles_degrees": [99.8, 99.8, 99.9, 99.9, 100.6, 148.6], "iao_charge": 0.15, "iao_charge_in_the_clean_stack": 0.3}, {"atom": "In129", "bonds_angstrom": {"P144": 2.577, "P127": 2.582, "P122": 2.624, "In145": 3.051}, "bond_angles_degrees": [99.4, 99.4, 99.8, 100.4, 101.4, 148.2], "iao_charge": 0.16, "iao_charge_in_the_clean_stack": 0.3}], "distances_across_the_defect_angstrom": {"In145–In129": 3.05, "Ga149–In145": 4.1, "Ga149–In129": 4.11, "Ga133–In145": 4.13, "Ga133–In129": 4.14, "Ga133–Ga149": 4.88}, "new_bonds_angstrom": {"In129–In145": 3.05}, "largest_move_of_a_host_atom_angstrom": {"within 5 Å": 0.51, "beyond": 0.17}, "localised_orbitals": [{"eV": 1.29, "spin": "both", "filling": 0.0, "share_on_the_near_atoms": 0.62, "largest_shares": {"Ga133": 0.27, "In129": 0.07, "P141": 0.05, "In145": 0.04}}, {"eV": 1.45, "spin": "both", "filling": 0.0, "share_on_the_near_atoms": 0.64, "largest_shares": {"Ga149": 0.26, "In129": 0.07, "Ga133": 0.04, "P154": 0.04}}, {"eV": 1.66, "spin": "both", "filling": 0.0, "share_on_the_near_atoms": 0.59, "largest_shares": {"In145": 0.14, "In129": 0.12, "Ga149": 0.07, "P122": 0.06}}], "included_correction_for_periodic_images_eV": 0.06, "near_atoms_angstrom": {"In145": [-1.42, 1.06, 1.09], "In129": [-1.42, -1.08, -1.09], "Ga149": [1.51, -1.73, 1.71], "Ga133": [1.54, 1.75, -1.71], "P153": [-0.05, 2.65, 2.66], "P122": [-0.04, -2.66, -2.66], "P125": [2.6, 0.02, -2.82], "P157": [2.62, -0.03, 2.83], "P142": [2.62, -2.84, 0.0], "P141": [2.63, 2.85, 0.01], "P144": [-3.02, -2.78, 0.0], "P143": [-3.02, 2.78, 0.01], "P159": [-3.02, -0.03, 2.78], "P127": [-3.04, 0.03, -2.77], "P121": [-0.04, 2.92, -2.91], "P154": [-0.05, -2.92, 2.91], "In131": [4.17, -1.37, -1.39]}}, "change of HSE06's formation energy in a cell of twice the area, eV": 0.03}, {"charge": "0", "formation_energy_eV": {"HSE06": 2.95, "HISS": 3.35, "r²SCAN": 2.88}, "in_HSE06": {"net_spin_moment_mu_B": 1, "atoms": [{"atom": "Ga133", "bonds_angstrom": {"P121": 2.378, "P141": 2.387, "P125": 2.412}, "bond_angles_degrees": [105.3, 108.9, 109.3], "iao_charge": 0.01, "iao_charge_in_the_clean_stack": 0.15}, {"atom": "Ga149", "bonds_angstrom": {"P154": 2.311, "P142": 2.318, "P157": 2.322}, "bond_angles_degrees": [116.8, 117.4, 118.7], "iao_charge": 0.25, "iao_charge_in_the_clean_stack": 0.16}, {"atom": "In145", "bonds_angstrom": {"P143": 2.593, "P159": 2.627, "P153": 2.638, "In129": 2.999}, "bond_angles_degrees": [96.9, 97.5, 98.8, 98.9, 101.0, 152.4], "iao_charge": 0.16, "iao_charge_in_the_clean_stack": 0.3}, {"atom": "In129", "bonds_angstrom": {"P144": 2.574, "P127": 2.586, "P122": 2.618, "In145": 2.999}, "bond_angles_degrees": [98.9, 100.5, 101.2, 101.7, 101.7, 145.7], "iao_charge": 0.17, "iao_charge_in_the_clean_stack": 0.3}], "distances_across_the_defect_angstrom": {"In145–In129": 3.0, "Ga133–In145": 3.5, "Ga133–In129": 3.71, "Ga149–In145": 4.05, "Ga149–In129": 4.11, "Ga133–Ga149": 4.47}, "new_bonds_angstrom": {"In129–In145": 3.0}, "largest_move_of_a_host_atom_angstrom": {"within 5 Å": 0.6, "beyond": 0.2}, "hirshfeld_spins": {"Ga133": 0.35, "In129": 0.08, "P141": 0.06, "P121": 0.06}, "hyperfine_couplings_MHz": [{"atom": "Ga133", "isotope": "Ga-69", "isotropic": 1993.0, "principal_values": [1920.5, 1922.2, 2136.3]}, {"atom": "In129", "isotope": "In-115", "isotropic": 883.8, "principal_values": [858.2, 870.7, 922.4]}, {"atom": "P141", "isotope": "P-31", "isotropic": 183.1, "principal_values": [166.3, 170.7, 212.2]}, {"atom": "P121", "isotope": "P-31", "isotropic": 142.0, "principal_values": [125.3, 128.3, 172.3]}], "localised_orbitals": [{"eV": 0.48, "spin": "up", "filling": 1.0, "share_on_the_near_atoms": 0.71, "largest_shares": {"Ga133": 0.28, "In129": 0.08, "P141": 0.06, "In145": 0.06}}, {"eV": 1.37, "spin": "down", "filling": 0.0, "share_on_the_near_atoms": 0.65, "largest_shares": {"Ga133": 0.26, "In129": 0.08, "In145": 0.06, "P141": 0.06}}, {"eV": 1.58, "spin": "up", "filling": 0.0, "share_on_the_near_atoms": 0.63, "largest_shares": {"Ga149": 0.27, "In129": 0.08, "In145": 0.05, "P157": 0.05}}, {"eV": 1.61, "spin": "down", "filling": 0.0, "share_on_the_near_atoms": 0.63, "largest_shares": {"Ga149": 0.28, "In129": 0.07, "P157": 0.05, "P154": 0.04}}], "included_correction_for_periodic_images_eV": 0.0, "near_atoms_angstrom": {"In145": [-1.34, 1.05, 0.99], "In129": [-1.44, -1.11, -1.09], "Ga133": [1.19, 1.5, -1.38], "Ga149": [1.52, -1.73, 1.7], "P153": [-0.04, 2.64, 2.65], "P122": [-0.03, -2.67, -2.66], "P125": [2.55, 0.07, -2.78], "P157": [2.63, -0.03, 2.82], "P142": [2.63, -2.84, -0.01], "P141": [2.62, 2.85, -0.02], "P159": [-2.99, 0.0, 2.75], "P143": [-3.0, 2.78, 0.0], "P121": [0.0, 2.9, -2.88], "P127": [-3.03, 0.04, -2.77], "P154": [-0.05, -2.93, 2.9], "P144": [-3.04, -2.8, 0.0], "In131": [4.14, -1.35, -1.43]}}, "change of HSE06's formation energy in a cell of twice the area, eV": 0.11, "higher_forms_without_the_electronic_search": {"r²SCAN": [{"eV_higher": 0.15, "net_spin_moment_mu_B": 1, "new_bonds_angstrom": {"In129–In145": 3.0}}]}}, {"charge": "−1", "formation_energy_eV": {"HSE06": 3.78, "HISS": 4.54, "r²SCAN": 3.48}, "in_HSE06": {"net_spin_moment_mu_B": 0, "atoms": [{"atom": "Ga133", "bonds_angstrom": {"P121": 2.381, "P141": 2.39, "P125": 2.526, "In145": 2.903}, "bond_angles_degrees": [99.2, 99.9, 102.7, 104.4, 109.9, 139.2], "iao_charge": 0.0, "iao_charge_in_the_clean_stack": 0.15}, {"atom": "Ga149", "bonds_angstrom": {"P154": 2.367, "P142": 2.395, "P157": 2.513, "In129": 3.016}, "bond_angles_degrees": [98.0, 101.5, 102.8, 102.9, 111.0, 139.4], "iao_charge": 0.05, "iao_charge_in_the_clean_stack": 0.16}, {"atom": "In145", "bonds_angstrom": {"P153": 2.577, "P143": 2.586, "P159": 2.807, "Ga133": 2.903}, "bond_angles_degrees": [88.9, 93.8, 100.2, 104.5, 104.5, 157.4], "iao_charge": 0.2, "iao_charge_in_the_clean_stack": 0.3}, {"atom": "In129", "bonds_angstrom": {"P144": 2.564, "P122": 2.583, "P127": 2.773, "Ga149": 3.016}, "bond_angles_degrees": [91.3, 95.8, 98.7, 103.5, 106.2, 155.5], "iao_charge": 0.19, "iao_charge_in_the_clean_stack": 0.3}], "distances_across_the_defect_angstrom": {"Ga133–In145": 2.9, "Ga149–In129": 3.02, "In145–In129": 3.27, "Ga149–In145": 3.63, "Ga133–In129": 3.69, "Ga133–Ga149": 4.03}, "new_bonds_angstrom": {"In129–Ga149": 3.02, "Ga133–In145": 2.9}, "largest_move_of_a_host_atom_angstrom": {"within 5 Å": 0.74, "beyond": 0.19}, "localised_orbitals": [{"eV": 0.24, "spin": "both", "filling": 1.0, "share_on_the_near_atoms": 0.7, "largest_shares": {"Ga133": 0.13, "Ga149": 0.09, "In129": 0.08, "In145": 0.07}}, {"eV": 1.67, "spin": "both", "filling": 0.0, "share_on_the_near_atoms": 0.61, "largest_shares": {"Ga149": 0.15, "In129": 0.13, "P127": 0.06, "In145": 0.06}}], "included_correction_for_periodic_images_eV": 0.02, "near_atoms_angstrom": {"In145": [-1.05, 1.37, 0.86], "In129": [-1.13, -1.39, -0.89], "Ga133": [0.99, 1.61, -1.18], "Ga149": [0.99, -1.61, 1.24], "P125": [2.42, 0.12, -2.64], "P157": [2.43, -0.11, 2.66], "P159": [-2.85, 0.08, 2.6], "P142": [2.59, -2.87, -0.01], "P127": [-2.87, -0.07, -2.6], "P141": [2.62, 2.89, 0.01], "P122": [0.02, -2.79, -2.73], "P153": [0.01, 2.78, 2.74], "P121": [-0.01, 2.94, -2.87], "P143": [-3.01, 2.81, -0.01], "P154": [-0.05, -2.95, 2.89], "P144": [-3.04, -2.84, 0.02], "In131": [4.07, -1.36, -1.39]}}, "change of HSE06's formation energy in a cell of twice the area, eV": 0.0, "higher_forms_without_the_electronic_search": {"HSE06": [{"eV_higher": 0.13, "net_spin_moment_mu_B": 0, "new_bonds_angstrom": {"In129–Ga133": 2.93, "In129–In145": 3.24}}], "r²SCAN": [{"eV_higher": 0.11, "net_spin_moment_mu_B": 0, "new_bonds_angstrom": {"In129–Ga133": 2.93, "In129–In145": 3.19}}, {"eV_higher": 0.31, "net_spin_moment_mu_B": 0, "new_bonds_angstrom": {"In129–In145": 2.97}}]}}, {"charge": "−2", "formation_energy_eV": {"HSE06": 5.12, "HISS": 6.06, "r²SCAN": 4.51}, "in_HSE06": {"net_spin_moment_mu_B": 1, "atoms": [{"atom": "Ga133", "bonds_angstrom": {"P121": 2.401, "P141": 2.406, "P125": 2.496, "In145": 2.757}, "bond_angles_degrees": [100.3, 102.0, 103.9, 108.9, 110.9, 129.6], "iao_charge": -0.05, "iao_charge_in_the_clean_stack": 0.15}, {"atom": "Ga149", "bonds_angstrom": {"P154": 2.383, "P157": 2.432, "P142": 2.471, "In145": 2.946}, "bond_angles_degrees": [97.4, 103.7, 104.1, 108.1, 111.7, 129.9], "iao_charge": 0.0, "iao_charge_in_the_clean_stack": 0.16}, {"atom": "In145", "bonds_angstrom": {"P153": 2.705, "Ga133": 2.757, "P143": 2.895, "Ga149": 2.946, "In129": 2.961}, "iao_charge": 0.09, "iao_charge_in_the_clean_stack": 0.3}, {"atom": "In129", "bonds_angstrom": {"P144": 2.536, "P122": 2.59, "P127": 2.591, "In145": 2.961}, "bond_angles_degrees": [102.1, 103.8, 104.8, 105.9, 107.8, 129.7], "iao_charge": 0.19, "iao_charge_in_the_clean_stack": 0.3}, {"atom": "P159", "bonds_angstrom": {"Ga151": 2.372, "Ga167": 2.383, "In161": 2.509}, "bond_angles_degrees": [103.3, 105.0, 106.0], "iao_charge": -0.26, "iao_charge_in_the_clean_stack": -0.23}], "distances_across_the_defect_angstrom": {"Ga133–In145": 2.76, "Ga149–In145": 2.95, "In145–In129": 2.96, "Ga149–In129": 3.71, "Ga133–In129": 3.81, "Ga133–Ga149": 3.99}, "new_bonds_angstrom": {"In129–In145": 2.96, "Ga133–In145": 2.76, "In145–Ga149": 2.95}, "broken_bonds_angstrom": {"In145–P159": 2.96}, "largest_move_of_a_host_atom_angstrom": {"within 5 Å": 1.19, "beyond": 0.24}, "hirshfeld_spins": {"In129": 0.2, "Ga149": 0.15, "In145": 0.11, "P127": 0.06}, "hyperfine_couplings_MHz": [{"atom": "In129", "isotope": "In-115", "isotropic": 2438.6, "principal_values": [2369.4, 2379.6, 2566.7]}, {"atom": "Ga149", "isotope": "Ga-69", "isotropic": 983.1, "principal_values": [946.0, 951.2, 1052.1]}, {"atom": "In145", "isotope": "In-115", "isotropic": -282.0, "principal_values": [-329.0, -316.7, -200.4]}, {"atom": "P157", "isotope": "P-31", "isotropic": 167.1, "principal_values": [148.0, 151.1, 202.3]}], "localised_orbitals": [{"eV": 0.62, "spin": "up", "filling": 1.0, "share_on_the_near_atoms": 0.7, "largest_shares": {"Ga133": 0.17, "In145": 0.09, "Ga149": 0.09, "P159": 0.06}}, {"eV": 0.74, "spin": "down", "filling": 1.0, "share_on_the_near_atoms": 0.71, "largest_shares": {"Ga133": 0.18, "In145": 0.1, "Ga149": 0.09, "P159": 0.06}}, {"eV": 0.93, "spin": "up", "filling": 1.0, "share_on_the_near_atoms": 0.72, "largest_shares": {"In129": 0.18, "Ga149": 0.12, "In145": 0.1, "P127": 0.06}}, {"eV": 1.6, "spin": "down", "filling": 0.0, "share_on_the_near_atoms": 0.68, "largest_shares": {"In129": 0.17, "Ga149": 0.13, "In145": 0.1, "P127": 0.05}}], "included_correction_for_periodic_images_eV": 0.1, "near_atoms_angstrom": {"In145": [-0.73, 0.86, 0.75], "Ga133": [1.05, 1.56, -1.23], "Ga149": [1.06, -1.36, 1.49], "In129": [-1.51, -1.26, -1.17], "P125": [2.46, 0.11, -2.69], "P153": [0.0, 2.64, 2.65], "P142": [2.52, -2.76, 0.07], "P122": [-0.03, -2.73, -2.7], "P157": [2.62, -0.06, 2.83], "P159": [-2.86, 0.07, 2.64], "P141": [2.66, 2.88, -0.01], "P143": [-2.89, 2.66, 0.07], "P121": [0.0, 2.95, -2.88], "P154": [-0.01, -2.93, 2.92], "P127": [-3.07, 0.03, -2.79], "P144": [-3.08, -2.86, 0.03], "In131": [4.06, -1.36, -1.37], "In161": [-1.57, -1.41, 4.2], "Ga151": [-4.3, -1.39, 1.45], "Ga167": [-4.26, 1.32, 4.11]}}, "change of HSE06's formation energy in a cell of twice the area, eV": 0.07, "higher_forms_without_the_electronic_search": {"HSE06": [{"eV_higher": 0.12, "net_spin_moment_mu_B": 1, "new_bonds_angstrom": {"In129–Ga133": 2.79, "In129–In145": 2.96, "In129–Ga149": 2.85}, "broken_bonds_angstrom": {"P127–In129": 2.92, "In129–P144": 3.0}}], "r²SCAN": [{"eV_higher": 0.13, "net_spin_moment_mu_B": 1, "new_bonds_angstrom": {"In129–Ga133": 2.79, "In129–In145": 2.95, "In129–Ga149": 2.86}, "broken_bonds_angstrom": {"P127–In129": 2.93, "In129–P144": 2.99}}]}}, {"charge": "−3", "formation_energy_eV": {"HSE06": 6.45, "HISS": 7.58, "r²SCAN": 5.58}, "in_HSE06": {"net_spin_moment_mu_B": 0, "atoms": [{"atom": "Ga133", "bonds_angstrom": {"P141": 2.404, "P121": 2.417, "P125": 2.481, "In145": 2.685}, "bond_angles_degrees": [100.8, 103.1, 105.7, 108.5, 114.0, 124.1], "iao_charge": -0.03, "iao_charge_in_the_clean_stack": 0.15}, {"atom": "Ga149", "bonds_angstrom": {"P154": 2.399, "P157": 2.406, "P142": 2.482, "In145": 2.672}, "bond_angles_degrees": [101.7, 103.0, 106.4, 110.3, 111.6, 123.7], "iao_charge": -0.03, "iao_charge_in_the_clean_stack": 0.16}, {"atom": "In145", "bonds_angstrom": {"Ga149": 2.672, "Ga133": 2.685, "In129": 2.794, "P153": 2.813}, "bond_angles_degrees": [88.3, 91.6, 96.3, 97.5, 99.5, 166.8], "iao_charge": 0.01, "iao_charge_in_the_clean_stack": 0.3}, {"atom": "In129", "bonds_angstrom": {"P144": 2.549, "P127": 2.57, "P122": 2.638, "In145": 2.794}, "bond_angles_degrees": [102.1, 105.0, 105.3, 109.0, 112.2, 121.7], "iao_charge": 0.11, "iao_charge_in_the_clean_stack": 0.3}, {"atom": "P143", "bonds_angstrom": {"Ga135": 2.354, "Ga152": 2.374, "In130": 2.504}, "bond_angles_degrees": [102.2, 105.2, 106.5], "iao_charge": -0.28, "iao_charge_in_the_clean_stack": -0.23}, {"atom": "P159", "bonds_angstrom": {"Ga151": 2.375, "Ga167": 2.376, "In161": 2.507}, "bond_angles_degrees": [103.1, 104.6, 105.9], "iao_charge": -0.26, "iao_charge_in_the_clean_stack": -0.23}], "distances_across_the_defect_angstrom": {"Ga149–In145": 2.67, "Ga133–In145": 2.68, "In145–In129": 2.79, "Ga133–In129": 3.82, "Ga149–In129": 3.92, "Ga133–Ga149": 3.99}, "new_bonds_angstrom": {"In129–In145": 2.79, "Ga133–In145": 2.68, "In145–Ga149": 2.67}, "broken_bonds_angstrom": {"P143–In145": 3.23, "In145–P159": 3.07}, "largest_move_of_a_host_atom_angstrom": {"within 5 Å": 1.51, "beyond": 0.28}, "localised_orbitals": [{"eV": 0.84, "spin": "both", "filling": 1.0, "share_on_the_near_atoms": 0.71, "largest_shares": {"Ga133": 0.15, "In145": 0.12, "Ga149": 0.11, "P159": 0.06}}, {"eV": 1.13, "spin": "both", "filling": 1.0, "share_on_the_near_atoms": 0.72, "largest_shares": {"In129": 0.19, "In145": 0.12, "Ga149": 0.07, "P127": 0.05}}], "included_correction_for_periodic_images_eV": 0.25, "near_atoms_angstrom": {"In145": [-0.52, 0.59, 0.69], "Ga133": [1.1, 1.53, -1.23], "In129": [-1.61, -1.16, -1.2], "Ga149": [1.16, -1.3, 1.58], "P153": [-0.02, 2.59, 2.61], "P125": [2.47, 0.1, -2.72], "P142": [2.51, -2.75, 0.09], "P122": [-0.08, -2.71, -2.69], "P159": [-2.85, 0.08, 2.63], "P141": [2.67, 2.89, -0.01], "P143": [-2.92, 2.67, 0.11], "P157": [2.72, -0.05, 2.92], "P121": [-0.02, 2.93, -2.85], "P154": [0.02, -2.92, 2.93], "P144": [-3.09, -2.85, 0.0], "P127": [-3.16, 0.05, -2.85], "In131": [4.06, -1.36, -1.36], "In161": [-1.56, -1.41, 4.19], "In130": [-1.62, 4.22, -1.36], "Ga151": [-4.29, -1.39, 1.45], "Ga135": [-4.34, 1.5, -1.36], "Ga167": [-4.24, 1.32, 4.1], "Ga152": [-4.29, 4.16, 1.34]}}, "change of HSE06's formation energy in a cell of twice the area, eV": 0.15}], "charges_tried_and_not_held": {"r²SCAN": {"+3": "a hole lay in the stack's own filled states, wholly or in part", "+2": "a hole lay in the stack's own filled states, wholly or in part", "−4": "an electron lay in the stack's own empty states, wholly or in part"}}, "agreement_of_the_functionals": {"formation_energies_of_one_sign": "5 of 5"}, "run_times": ["r²SCAN relaxation in our DFT code (192 atoms): 93 s on 16 vCPUs (AMD EPYC).", "search of the defect's forms with the learned potential PET-MAD, 2 runs (191 atoms): 185 to 212 s each on 16 vCPUs (AMD EPYC, Intel Xeon).", "r²SCAN single point with a search for lower states in our DFT code (192 atoms): 129 s on 32 vCPUs (AMD EPYC).", "r²SCAN rough single points on the proposed forms in our DFT code, 6 runs (191 atoms): 41 to 224 s each on 16 vCPUs (AMD EPYC, AMD EPYC 9755).", "r²SCAN relaxation in our DFT code, 51 runs (191 atoms): 12 to 33 s each on one H100.", "relaxations with a learned potential, and not DFT, 10 runs (191 atoms): 5 to 14 s each on one shared H100.", "r²SCAN single point with a search for lower states in our DFT code, 5 runs (191 atoms): 14 to 17 s each on one H100.", "HSE06 relaxation in our DFT code (192 atoms): 200 s on 32 vCPUs (AMD EPYC).", "HSE06 single point with a search for lower states in our DFT code (192 atoms): 57 s on one H200.", "HSE06 relaxation in our DFT code, 13 runs (191 to 384 atoms): 17 to 126 s each on one H100.", "HSE06 single point with a search for lower states in our DFT code, 13 runs (191 atoms): 47 to 68 s each on one H100.", "HISS single point with a search for lower states in our DFT code, 5 runs (191 atoms): 64 to 70 s each on one H100.", "HISS single point with a search for lower states in our DFT code (192 atoms): 77 s on one H200.", "TASK single point with a search for lower states in our DFT code, 5 runs (191 atoms): 14 to 19 s each on one H100.", "TASK single point with a search for lower states in our DFT code (192 atoms): 100 s on 32 vCPUs (AMD EPYC)."]}